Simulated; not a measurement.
{"formula": "La3InS6", "space_group": "Cmc2_1", "property": "electronic permittivity and Born charges", "method": {"name": "HSE06 perturbation theory, with the ions held, on the structure from r²SCAN+rVV10", "program": "dft", "known_error": "In our tests of HSE06 on 19 crystals without moments, the electronic permittivity was typically 2% from the measured one, and at worst 35% too low."}, "notes": ["The indices and the reflectance, at normal incidence, hold well below the gap and above the vibrations, and the polarisability is by Clausius and Mossotti's relation. A single permittivity is a mean over directions, and the single index and the reflectance follow from the mean electronic permittivity. The principal indices are listed lowest first, and the birefringence is their spread.", "Tensors have x along a and y in the plane of a and b, and a Born tensor is that of the atom at its site's listed position, with a row for each direction of the field. An element's sites are numbered in the structure's order.", "The structure's stability wasn't tested in HSE06.", "The remaining notes are on the crystal's structure and ground state.", "The gap in r²SCAN+rVV10 is typically 20 to 30% too narrow, by our tests."], "caution": "Some of these results are doubtful; see the notes after them.", "values": {"electronic_permittivity": 5.52, "refractive_index": 2.35, "principal_refractive_indices": [2.319, 2.337, 2.393], "birefringence": 0.074, "reflectance_below_the_gap": 0.162, "electronic_polarisability_Å3_per_formula_unit": 38.3, "electronic_permittivity_tensor": [[5.46, 0, 0], [0, 5.38, 0], [0, 0, 5.73]], "born_charges_e": [{"site": "La1", "mean": 3.88, "tensor": [[3.82, 0, 0], [0, 3.94, -0.33], [0, -0.09, 3.88]]}, {"site": "La2", "mean": 4.04, "tensor": [[4.23, 0.4, 0.3], [0.18, 3.91, -0.05], [0.05, -0.1, 3.98]]}, {"site": "In", "mean": 2.76, "tensor": [[2.44, 0, 0], [0, 2.54, -0.17], [0, -0.01, 3.28]]}, {"site": "S1", "mean": -2.39, "tensor": [[-2.08, 0, 0], [0, -2.23, -0.01], [0, 0.1, -2.86]]}, {"site": "S2", "mean": -2.41, "tensor": [[-2.43, 0, 0], [0, -2.56, 0.32], [0, 0.41, -2.24]]}, {"site": "S3", "mean": -2.6, "tensor": [[-2.81, -0.07, -0.39], [-0.01, -2.17, -0.13], [-0.23, -0.12, -2.82]]}, {"site": "S4", "mean": -2.35, "tensor": [[-2.29, 0.35, 0.13], [0.42, -2.58, -0.31], [0.32, -0.3, -2.19]]}]}, "structure": {"cell": {"a": 11.186, "b": 13.965, "c": 6.84}, "sites": [["La", "4a", 0, 0.101, 0], ["La", "8b", 0.1869, 0.3995, 0.0746], ["In", "4a", 0, 0.303, 0.6111], ["S", "4a", 0, 0.2808, 0.2578], ["S", "4a", 0, 0.4656, 0.7657], ["S", "8b", 0.161, 0.0244, 0.287], ["S", "8b", 0.1686, 0.234, 0.7979]], "relaxed_in": "r²SCAN+rVV10", "starting_structure": "a calculated one from the Open Quantum Materials Database"}, "ground_state": {"method": "r²SCAN+rVV10", "program": "dft", "energy_above_hull_meV_per_atom": 23, "magnetic_order": "none"}, "notes_on_the_results": {"notes": ["Those differ slightly, which adds to the error of any difference between the runs, and can by itself fail a check.", "The field's k-mesh was a little too coarse. So HSE06's response is corrected by two thirds of the change that r²SCAN shows from that mesh to a converged one, since HSE06's electronic permittivity changed by about that share in our tests. Uncorrected, the mean electronic permittivity is 5.40.", "The remaining notes are on the crystal's structure and ground state.", "The crystal lies 23 meV per atom above another structure of this formula, a measured one (COD 2107394) in space group P2_12_12."]}, "run_times": {"this_property": ["HSE06 single point (20 atoms, 8 k-points): 39 s on 16 vCPUs (Intel Xeon).", "HSE06 DFPT permittivity and Born charges with their ground state (20 atoms, 8 k-points): 11 min on 32 vCPUs (Intel Xeon).", "r²SCAN DFPT permittivity and Born charges with their ground state (20 atoms, 8 k-points): 1.7 min on 16 vCPUs (Intel Xeon).", "r²SCAN DFPT permittivity and Born charges with their ground state (20 atoms, 32 k-points, further k-points of its own for the field's response): 40 s on 16 vCPUs (Intel Xeon).", "Together these used 6.9 vCPU-hours."]}}